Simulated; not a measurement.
{"formula": "NbO(AsO4)", "space_group": "Pnma", "property": "effective masses", "method": {"name": "r²SCAN without spin–orbit coupling or phonons, as the bare bands' conductivity masses, averaged over each edge's carriers at 300 K", "program": "The DFT code and BoltzTraP2 26.3.1", "known_error": "In our tests against HSE06 with spin–orbit coupling, r²SCAN's mean masses were 8% off for the electrons of 12 semiconductors and 13% off for the holes of nine, which were mostly too light."}, "notes": ["A carrier's mass is the harmonic mean over directions.", "The distance to the next band is the least at one k-point, among the states within 0.1 eV of the edge.", "Values are capped at 50 mₑ. A heavier mass is only rough, and the interpolation's noise can make it far too light.", "Coordinates of k are in the reciprocal axes of the conventional cell.", "The remaining notes are on the crystal's structure and ground state.", "The gap in r²SCAN is typically 20 to 30% too narrow, by our tests."], "values": {"electron_mass_mₑ": 1.0, "electron_masses_by_direction_mₑ": {"along b": 0.34, "along c": 15, "along a": "over 50"}, "electron_density_of_states_mass_mₑ": 3.4, "effective_density_of_conduction_states_at_300_K_per_cm3": 1.6e+20, "conduction_bottom_at": "Γ", "distance_to_the_next_conduction_band_eV": 0.0, "hole_mass_mₑ": 2.8, "hole_masses_by_direction_mₑ": {"along b": 1.0, "along c": 14, "along a": 28}, "hole_density_of_states_mass_mₑ": 7.3, "effective_density_of_valence_states_at_300_K_per_cm3": 4.9e+20, "valence_top_at": "zone-boundary point k = (0.5, 0, 0.5)", "distance_to_the_next_valence_band_eV": 0.0}, "structure": {"cell": {"a": 11.674, "b": 5.515, "c": 6.878}, "sites": [["Nb", "4c", 0.059, 0.25, 0.1605], ["As", "4c", 0.3462, 0.25, 0.9725], ["O", "4a", 0, 0, 0], ["O", "4c", 0.2049, 0.25, 0.0178], ["O", "4c", 0.4137, 0.25, 0.1874], ["O", "8d", 0.1223, 0.0003, 0.3482]], "relaxed_in": "r²SCAN", "starting_structure": "a calculated one from the Alexandria database"}, "ground_state": {"method": "r²SCAN", "program": "dft", "energy_above_hull_meV_per_atom": 10, "magnetic_order": "none"}, "notes_on_the_results": {"notes": ["Electrons, whose edge lies at Γ: 0.34 mₑ along b, 15.0 along c and 69 along a, with a harmonic mean of 1.01. Their density-of-states mass, with all bands and valleys, is 3.44 mₑ. At the edge's own wavevector, the next band lies 0.03 eV higher. Among the states within 0.1 eV of the edge, that vertical distance falls to zero.", "The valence band comes within 0.02 eV of its top at Γ too.", "Two bands meet at the valence top, to within 5 meV.", "The remaining notes are on the crystal's structure and ground state.", "The crystal lies 10 meV per atom above another structure of this formula, one from OQMD in space group P4/n."]}, "run_times": {"this_property": ["r²SCAN single point with band energies, 5 runs (28 atoms, 24 k-points): from 11 s (bands at 30 k-points) to 37 s (bands at 320 k-points) on 16 vCPUs (AMD EPYC), summing to 2.2 min.", "BoltzTraP2, band interpolation and Boltzmann transport (28 atoms, 12 bands, 331 irreducible k-points): 4 s on 4 vCPUs (AMD EPYC).", "Together these used 35 vCPU-minutes."]}}